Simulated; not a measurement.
{"formula": "PtSe2", "space_group": "R-3m", "property": "electric field gradients and quadrupole couplings", "method": {"name": "r²SCAN+rVV10", "program": "dft", "known_error": "In our tests on 74 crystals, 83 quadrupole couplings of various elements lay typically 10% from the measured ones, and within 25% four times in five, though small ones can be far off."}, "notes": ["The gradients are for atoms at rest. Vzz is the tensor's principal value of largest size. A site's number counts its element's sites in the structure's order.", "Spin–orbit coupling is left out, which can move the gradients at and beside Pt. In our tests it moved some heavy elements' by next to nothing, and Bi's in Bi₂Se₃ by over half."], "caution": "The crystal's structure or ground state is in some doubt; see the notes after the results.", "structure": {"cell": {"a": 3.708, "c": 33.216}, "sites": [["Pt", "6c", 0, 0, 0.0804], ["Se", "6c", 0, 0, 0.2132], ["Se", "6c", 0, 0, 0.3745]], "relaxed_in": "r²SCAN+rVV10", "starting_structure": "a calculated one from the Open Quantum Materials Database"}, "values": {"sites": {"Pt": {"Vzz_1e21_V_per_m2": null}, "Se1": {"Vzz_1e21_V_per_m2": -8.52, "asymmetry": 0.0, "Vzz_axis": "along c"}, "Se2": {"Vzz_1e21_V_per_m2": -7.71, "asymmetry": 0.0, "Vzz_axis": "along c"}}}, "ground_state": {"method": "r²SCAN+rVV10", "program": "dft", "energy_above_hull_meV_per_atom": 5, "magnetic_order": "none"}, "notes_on_the_results": {"notes": ["In 10²¹ V/m², Vzz comes out as +8.35 (asymmetry 0.00) at Pt. That isn't given as a value, since it's what is left of large parts that cancel, on which our codes have disagreed.", "By Löwdin's projections, Se1's p orbital along the axis of Vzz holds 1.51 electrons, and the two across it 1.41 each on average; Se2's p orbital along the axis of Vzz holds 1.49 electrons, and the two across it 1.41 each on average. These counts move charge from anions to cations, so they compare only between sites with like neighbours, and to about 0.03 electron. In our tests an imbalance of under 0.2 electron followed the gradient poorly.", "The remaining notes are on the crystal's structure and ground state.", "The crystal lies 5 meV per atom above another structure of this formula, a measured one (COD 1539198) in space group P-3m1.", "In r²SCAN+rVV10, a gap as narrow as this crystal's is often half the real one, or less."]}, "run_times": {"this_property": ["r²SCAN+rVV10 single point with electric field gradients (6 atoms, 432 k-points): 8 s on 4 vCPUs (AMD EPYC).", "r²SCAN+rVV10 single point (6 atoms, 432 k-points): 9 s on 4 vCPUs (AMD EPYC).", "Together these used 68 vCPU-seconds."]}}